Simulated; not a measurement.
{"title": "On fluorinated β-Ga₂O₃(010), with 11.6 F per nm², one Ga atom takes 2 THF", "sort": "ligand addition", "process": "A model of a step in thermal atomic layer etching. Materials and reagents are varied systematically, so this pair needn't be a known or workable etch.", "surface": "fluorinated β-Ga₂O₃(010), with 11.6 F per nm². The reacting atom is one of the top Ga atoms, chosen for its bonds to F. It starts with 3 F and 2 O as neighbours, of which no F is terminal.", "notation": "Each energy is that of its equation's right side less the left, so it's negative where energy is released. What isn't in square brackets is a gas. THF is tetrahydrofuran.", "series": [{"series": "On fluorides and fluorinated surfaces, a metal atom takes 2 THF", "what_changes": "the surface", "here": "fluorinated β-Ga₂O₃(010), with 11.6 F per nm²"}, {"series": "On fluorinated β-Ga₂O₃(010), with 11.6 F per nm², one Ga atom takes 2 of a neutral base", "what_changes": "the ligand", "here": "THF"}, {"series": "On fluorinated β-Ga₂O₃(010), with 11.6 F per nm², one Ga atom takes one THF after another", "what_changes": "their number", "here": 2}], "method": {"slab": "The slab was cut from the bulk crystal, with 6 planes, of which the lowest 2 are held. Some of the top layer's O were each exchanged for two F, at places that were sought with the learned potential PET-MAD and ranked in r²SCAN+rVV10. Its back has the same ending, which is held too. For this record DFT relaxed all but the 48 held atoms of the slab's 136 (Ga₄₈O₅₆F₃₂), in a periodic cell of 11.59 by 12.21 Å at 104° (1.37 nm²) that is 30 Å high.", "dft": "Plane-wave PAW DFT in our DFT code, with a cutoff of 570 eV (around which the plane waves fade out), the Γ point alone, Gaussian smearing of 0.02 eV and a dipole correction. Each gas is one molecule in a box, at the same cutoff. Structures were converged on r²SCAN+rVV10's own forces, to 0.03 eV/Å unless a doubt says otherwise, by our optimiser, in which a learned potential only chooses the next point. Each energy is then a single point with a search for lower electronic states, magnetic ones included. The values in HSE06-D3(BJ), rev-vdW-DF2, RPBE and ωB97M-V are such single points on r²SCAN+rVV10's structures, and not those methods' own minima or saddles. RPBE has no dispersion term, so can put a state that dispersion binds, as it does a large adsorbed molecule, far too high.", "search": "Each changed surface was searched with the potential PET-MAD-S 1.6, learned from r²SCAN without spin, with D3(BJ) added, in 144 to 624 relaxations from random starts, short hot dynamics, ligands placed anew and hops of anions. Only forms in which every ligand is whole and bonded to the reacting atom, and no other metal atom has moved by over 1.6 Å, were counted. Those counts include a deeper search, from new starts and with more moves of anions, for the surface with 2 THF on its Ga atom and the surface without its Ga atom and 3 F. The vacancy was also searched without the limit on moves. Molecules' shapes and spins were searched with the learned potential OrbMol-v2. DFT relaxed the lowest one or few of each, and its own lowest is given. A lower form may exist."}, "known_errors": ["This sort of step hasn't been checked against measurements on surfaces.", "A search with twice the effort and another seed led DFT to a form of one of the changed surfaces over 0.1 eV lower in 11 of 46 repeated cases (by up to 1.33 eV). Those repeats were made without any deeper search. On halides, slabs with 1.5 to 2.1 times the atoms changed 12 cases' energies by 0.076 eV on average (2.1% of their mean size), and by at most 0.22. VASP, on the same structures and where it found the same total moments, changed 26 cases' energies by 0.035 eV on average (1.3% of their mean size), and by at most 0.18. A finer k-mesh changed 24 cases' energies by 0.007 eV on average (0.2% of their mean size), and by at most 0.08.", "With two or more ligands on the atom, one search alone can miss a far lower form. ", "Molecules and crystals passed our check of the changes between like cases, against measured or tabulated enthalpies, which include the vibrations that these energies lack. r²SCAN+rVV10's mean errors, with their shares of the enthalpies' mean size, were 0.17 eV (5%) for 19 sublimations of halides, 0.10 eV (9%) for 13 gaseous dimers and adducts, 0.31 eV (33%) for 9 gas reactions that each exchange two to four F for Cl (half of it from InF₃ alone) and 0.33 eV (35%) for 4 reactions that form gaseous acetylacetonates. In the first two groups its values mostly lie above the enthalpies. On r²SCAN+rVV10's structures the four shares were 4, 8, 50 and 52% in HSE06-D3(BJ); 11, 10, 39 and 46% in rev-vdW-DF2; 43, 42, 41 and 53% in RPBE; 4, 5, 35 and 24% in ωB97M-V.", "Energies are electronic ones, extrapolated to no smearing, with no zero-point, thermal or entropy terms and no spin–orbit coupling. They hold for this slab and coverage, and the slab's size wasn't varied for this case.", "These are differences between minima. No barrier was calculated, nor any decomposition of the ligands, and each gas is the one written molecule, though some would condense or form larger ones."], "values": [{"quantity": "energy to take up the last ligand", "definition": "[the surface with 1 THF on its Ga atom] + THF → [the surface with 2 THF on its Ga atom]", "eV": {"r²SCAN+rVV10": -0.17, "HSE06-D3(BJ)": -0.2, "rev-vdW-DF2": -0.14, "RPBE": 0.4, "ωB97M-V": -0.11}, "agreement": "The 4 methods with dispersion agree on the sign, and span 0.09 eV, or 53% of r²SCAN+rVV10's value. RPBE, without dispersion, has the opposite sign to r²SCAN+rVV10."}, {"quantity": "energy for the atom to leave with its ligands", "definition": "[the surface with 2 THF on its Ga atom] → [the surface without its Ga atom and 3 F] + GaF₃(THF)₂", "eV": {"r²SCAN+rVV10": 4.62, "HSE06-D3(BJ)": 4.21, "rev-vdW-DF2": 3.72, "RPBE": 1.35, "ωB97M-V": 4.59}, "agreement": "The 4 methods with dispersion agree on the sign, and span 0.90 eV, or 19% of r²SCAN+rVV10's value. RPBE, without dispersion, has the same sign as r²SCAN+rVV10."}, {"quantity": "energy for the atom to leave as its plain halide", "definition": "[the starting surface] → [the surface without its Ga atom and 3 F] + GaF₃", "eV": {"r²SCAN+rVV10": 4.97, "HSE06-D3(BJ)": 4.35, "rev-vdW-DF2": 3.98, "RPBE": 2.21, "ωB97M-V": 4.9}, "agreement": "The 4 methods with dispersion agree on the sign, and span 0.99 eV, or 20% of r²SCAN+rVV10's value. RPBE, without dispersion, has the same sign as r²SCAN+rVV10."}, {"quantity": "energy of the whole removal from this site", "definition": "[the starting surface] + 2 THF → [the surface without its Ga atom and 3 F] + GaF₃(THF)₂", "eV": {"r²SCAN+rVV10": 2.57, "HSE06-D3(BJ)": 2.29, "rev-vdW-DF2": 1.99, "RPBE": 1.1, "ωB97M-V": 2.61}, "agreement": "The 4 methods with dispersion agree on the sign, and span 0.62 eV, or 24% of r²SCAN+rVV10's value. RPBE, without dispersion, has the same sign as r²SCAN+rVV10."}, {"quantity": "energy of the vacancy's healing", "definition": "[the surface without its Ga atom and 3 F] → [the surface without its Ga atom and 3 F, with its other metal atoms free to change sites]", "eV": {"r²SCAN+rVV10": -1.22, "HSE06-D3(BJ)": -1.05, "rev-vdW-DF2": -0.94, "RPBE": -0.64, "ωB97M-V": -1.12}, "agreement": "The 4 methods with dispersion agree on the sign, and span 0.28 eV, or 23% of r²SCAN+rVV10's value. RPBE, without dispersion, has the same sign as r²SCAN+rVV10."}], "notes": ["In the search for the surface with 2 THF on its Ga atom, the learned potential met a form 1.26 eV below its own lowest, in which a ligand was no longer bonded to the reacting atom, and which DFT didn't calculate. That form was passed over, so the state may be metastable.", "With 2 THF, 2 of the surface's own F have gone to new sites, and that state's energy includes this, on which the methods can differ much.", "The energies of leaving and removal are to the vacancy at the atom's own site. Adding the energy of healing gives them once its neighbours have moved."], "states": {"about": "All of these are r²SCAN+rVV10's, unless a key names another method. An atom's number is its place in the cell, and a bonded neighbour is any atom within about 1.3 times the sum of the covalent radii. A slab's gap and edges are those of the whole thin slab at its k-points, surface states and underside included, so they aren't the material's own. Where a molecule has no bound empty level, its LUMO is a state of its box. The dipole is the whole cell's, and is positive where its positive end is on top. Numbers differ from state to state. Positions are those of the reacting atom, its ligands and their bonded neighbours, or of the atoms around a vacancy, with the vacuum along +z.", "each": [{"state": "the starting surface", "formula": "Ga₄₈O₅₆F₃₂", "bonded_neighbours_Å": {"Ga125": "O102 1.85, O116 1.87, F109 1.93, F131 1.94, F129 1.98"}, "bonds_that_tie_it_to_the_surface_Å": {"Ga125": [1.85, 1.87, 1.93, 1.94, 1.98]}, "bader_charges_e": {"Ga125": 2.11}, "gap_eV": {"r²SCAN+rVV10": 3.34, "HSE06-D3(BJ)": 4.58}, "band_edges_from_the_vacuum_eV": {"r²SCAN+rVV10": {"highest_filled": -8.92, "lowest_empty": -5.59}, "HSE06-D3(BJ)": {"highest_filled": -9.83, "lowest_empty": -5.24}}, "dipole_e_Å": 0.0, "positions_Å": "O102 4.33 -0.01 13.62; F109 5.69 2.14 14.81; O116 2.88 2.11 14.84; Ga125 4.26 0.91 15.23; F129 5.79 0.00 16.08; F131 2.89 0.00 16.27"}, {"state": "the surface with 1 THF on its Ga atom", "formula": "Ga₄₈C₄H₈O₅₇F₃₂", "other_starts_relaxed_by_dft_lie_higher_by_eV": [0.07, 0.08, 0.11], "bonded_neighbours_Å": {"Ga125": "O116 1.89, O102 1.91, O137 1.94, F109 1.96, F131 1.99, F129 2.26"}, "bonds_that_tie_it_to_the_surface_Å": {"Ga125": [1.89, 1.91, 1.96, 1.99, 2.26]}, "ligands'_bonds_to_metal_atoms_Å": ["THF: O137–Ga125 1.94"], "rise_from_its_starting_place_Å": 0.16, "bader_charges_e": {"Ga125": 2.11, "O137": -1.1, "sum over the ligands": 0.15}, "gap_eV": {"r²SCAN+rVV10": 3.2, "HSE06-D3(BJ)": 4.41}, "dipole_e_Å": 0.8}, {"state": "the surface with 2 THF on its Ga atom", "formula": "Ga₄₈C₈H₁₆O₅₈F₃₂", "other_starts_relaxed_by_dft_lie_higher_by_eV": [0.06, 0.25, 0.47], "bonded_neighbours_Å": {"Ga125": "F131 1.83, F134 1.95, F109 1.99, O137 1.95, O116 1.97, O150 2.03"}, "bonds_that_tie_it_to_the_surface_Å": {"Ga125": [1.83, 1.95, 1.97, 1.99]}, "ligands'_bonds_to_metal_atoms_Å": ["THF: O137–Ga125 1.95", "THF: O150–Ga125 2.03"], "rise_from_its_starting_place_Å": 1.13, "bader_charges_e": {"Ga125": 2.13, "O137": -1.11, "O150": -1.11, "sum over the ligands": 0.26}, "gap_eV": {"r²SCAN+rVV10": 3.29, "HSE06-D3(BJ)": 4.53}, "band_edges_from_the_vacuum_eV": {"r²SCAN+rVV10": {"highest_filled": -7.08, "lowest_empty": -3.79}, "HSE06-D3(BJ)": {"highest_filled": -7.99, "lowest_empty": -3.46}}, "dipole_e_Å": 1.32, "positions_Å": "F109 5.71 2.19 14.99; O116 2.87 2.13 14.97; Ga125 4.27 2.09 16.36; F131 4.30 0.25 16.34; F134 4.07 4.02 16.25; O137 5.63 2.43 17.72; C138 6.52 3.61 17.65; C139 7.50 3.41 18.79; C140 7.59 1.88 18.88; C141 6.15 1.47 18.70; H142 7.01 3.56 16.68; H143 5.90 4.50 17.71; H144 7.10 3.83 19.71; H145 8.45 3.88 18.55; H146 7.99 1.54 19.84; H147 8.20 1.47 18.08; H148 6.01 0.47 18.29; H149 5.56 1.61 19.62; O150 2.89 2.17 17.84; C151 1.62 2.90 17.65; C152 0.79 2.53 18.85; C153 1.19 1.08 19.09; C154 2.68 1.10 18.82; H155 1.87 3.96 17.58; H156 1.16 2.54 16.73; H157 1.04 3.16 19.71; H158 -0.27 2.64 18.63; H159 0.69 0.43 18.38; H160 0.98 0.74 20.10; H161 3.06 0.17 18.39; H162 3.26 1.38 19.70"}, {"state": "THF", "formula": "C₄H₈O", "bader_charges_e": {"O1": -1.09}}, {"state": "the surface without its Ga atom and 3 F", "formula": "Ga₄₇O₅₆F₂₉", "other_starts_relaxed_by_dft_lie_higher_by_eV": [0.31], "bonded_neighbours_Å": {"Ga125": "F129 1.74, O103 1.90, O102 1.94, O115 1.96, O113 2.07", "O115": "Ga117 1.78, Ga99 1.89, Ga125 1.96", "O102": "Ga81 1.84, Ga98 1.87, Ga125 1.94", "Ga117": "F131 1.72, F110 1.94, O115 1.78, O90 1.88", "F129": "Ga125 1.74", "F127": "Ga124 1.72", "Ga97": "O112 1.91, O101 1.92, O85 1.93, O105 2.07, O73 2.13, F110 1.94", "Ga124": "F127 1.72, F109 1.87, O114 1.83, O101 1.87"}, "gap_eV": {"r²SCAN+rVV10": 3.19, "HSE06-D3(BJ)": 4.46}, "dipole_e_Å": -0.48, "positions_Å": "Ga97 4.27 13.74 13.60; O102 1.35 11.76 13.66; O115 -0.17 13.72 14.86; Ga117 1.11 14.94 15.05; Ga124 4.48 10.82 15.21; Ga125 -0.06 11.77 14.98; F127 4.19 11.77 16.62; F129 -0.16 11.69 16.72"}, {"state": "GaF₃(THF)₂", "formula": "GaC₈H₁₆O₂F₃", "bonded_neighbours_Å": {"Ga1": "F3 1.76, F4 1.77, F2 1.78, O18 2.08, O5 2.08"}, "bader_charges_e": {"Ga1": 2.11, "F2": -0.77, "F3": -0.75, "F4": -0.75, "O5": -1.1, "O18": -1.1}, "homo_lumo_gap_eV": {"r²SCAN+rVV10": 6.79, "HSE06-D3(BJ)": 7.59}, "positions_Å": "Ga1 8.02 10.70 10.79; F2 8.97 9.68 9.67; F3 6.28 10.40 10.77; F4 8.95 11.85 11.75; O5 7.76 12.15 9.33; C6 7.08 11.74 8.12; C7 8.19 11.36 7.14; C8 9.45 12.07 7.69; C9 8.94 12.87 8.88; H10 6.50 12.59 7.77; H11 6.41 10.93 8.40; H12 8.34 10.28 7.13; H13 7.94 11.68 6.13; H14 10.18 11.33 8.02; H15 9.92 12.72 6.95; H16 8.61 13.87 8.59; H17 9.61 12.93 9.73; O18 8.22 9.31 12.32; C19 9.56 9.06 12.82; C20 10.08 7.88 12.00; C21 8.80 7.15 11.53; C22 7.65 7.99 12.08; H23 9.46 8.81 13.88; H24 10.11 9.99 12.71; H25 10.64 8.24 11.15; H26 10.73 7.25 12.60; H27 8.77 7.13 10.44; H28 8.75 6.13 11.90; H29 7.30 7.62 13.05; H30 6.81 8.13 11.41"}, {"state": "GaF₃", "formula": "GaF₃", "bonded_neighbours_Å": {"Ga1": "F4 1.72, F2 1.72, F3 1.72"}, "bader_charges_e": {"Ga1": 2.07, "F4": -0.69}}, {"state": "the surface without its Ga atom and 3 F, with its other metal atoms free to change sites", "formula": "Ga₄₇O₅₆F₂₉", "other_starts_relaxed_by_dft_lie_higher_by_eV": [0.27, 0.5], "bonded_neighbours_Å": {"Ga124": "O112 1.88, O114 1.89, O102 1.91, O103 1.95, F127 1.94", "O114": "Ga116 1.81, Ga124 1.89, Ga99 1.94", "O102": "Ga81 1.82, Ga98 1.89, Ga124 1.91", "Ga116": "F130 1.72, F126 1.92, O114 1.81, O90 1.85", "F127": "Ga125 1.87, Ga124 1.94", "Ga97": "O85 1.89, O111 1.89, O101 1.93, O105 2.02, O73 2.20, F126 1.94", "Ga98": "O86 1.87, O112 1.88, O102 1.89, O107 1.96, O74 1.98", "Ga125": "F128 1.86, F127 1.87, F110 1.90, F109 1.90, O103 2.02, O104 2.03"}, "gap_eV": {"r²SCAN+rVV10": 3.37, "HSE06-D3(BJ)": 4.61}, "dipole_e_Å": -0.31}]}, "run_times": ["r²SCAN+rVV10 relaxation in our DFT code, with the learned potential PET-MAD choosing the steps, 15 runs (132 to 162 atoms): 33 to 372 s each on 16 vCPUs (AMD EPYC, Intel Xeon).", "r²SCAN+rVV10 single point in our DFT code, with a search for lower electronic states, 15 runs (132 to 162 atoms): 56 to 447 s each on 16 vCPUs (AMD EPYC, Intel Xeon, Intel Xeon 6975P-C).", "search for low forms with the learned potential PET-MAD and D3(BJ), 5 runs (132 to 162 atoms): 2,452 to 3,745 s each on 16 vCPUs (AMD EPYC, Intel Xeon).", "search for low forms with the learned potential PET-MAD and D3(BJ), 3 runs (132 to 136 atoms): 1,759 to 1,982 s each on 32 vCPUs (AMD EPYC, Intel Xeon).", "rev-vdW-DF2 single point in our DFT code, with a search for lower electronic states, 5 runs (132 to 162 atoms): 44 to 142 s each on 16 vCPUs (AMD EPYC, Intel Xeon).", "RPBE single point in our DFT code, with a search for lower electronic states, 5 runs (132 to 162 atoms): 32 to 96 s each on 16 vCPUs (AMD EPYC).", "HSE06-D3(BJ) single point in our DFT code, with a search for lower electronic states, 4 runs (132 to 149 atoms): 14 to 22 s each on one H200.", "ωB97M-V single point in our DFT code, with a search for lower electronic states, 4 runs (132 to 149 atoms): 28 to 46 s each on one H200.", "HSE06-D3(BJ) single point in our DFT code, with a search for lower electronic states (162 atoms): 18 s on one H100.", "ωB97M-V single point in our DFT code, with a search for lower electronic states (162 atoms): 50 s on one H100.", "search for a molecule's low forms with the learned potential OrbMol-v2, 3 runs (4 to 30 atoms): 16 to 206 s each on 8 vCPUs (AMD EPYC).", "r²SCAN+rVV10 relaxation of a molecule in our DFT code, with the learned potential OrbMol-v2 choosing the steps, 3 runs (4 to 30 atoms): 16 to 128 s each on 16 vCPUs (AMD EPYC, Intel Xeon).", "r²SCAN+rVV10 single point of a molecule in our DFT code, with a search for lower electronic states, 2 runs (4 to 13 atoms): 29 to 41 s each on 8 vCPUs (AMD EPYC).", "rev-vdW-DF2 single point of a molecule in our DFT code, with a search for lower electronic states, 2 runs (4 to 13 atoms): 20 to 26 s each on 8 vCPUs (AMD EPYC).", "RPBE single point of a molecule in our DFT code, with a search for lower electronic states, 2 runs (4 to 13 atoms): 10 to 13 s each on 8 vCPUs (AMD EPYC).", "HSE06-D3(BJ) single point of a molecule in our DFT code, with a search for lower electronic states, 2 runs (4 to 13 atoms): 23 to 38 s each on 8 vCPUs (AMD EPYC).", "a run of our DFT code that needed more memory (13 atoms): 41 s on 8 vCPUs (AMD EPYC).", "ωB97M-V single point of a molecule in our DFT code, with a search for lower electronic states (13 atoms): 18 s on one H200.", "r²SCAN+rVV10 single point of a molecule in our DFT code, with a search for lower electronic states (30 atoms): 56 s on 16 vCPUs (AMD EPYC).", "rev-vdW-DF2 single point of a molecule in our DFT code, with a search for lower electronic states (30 atoms): 50 s on 16 vCPUs (Intel Xeon).", "RPBE single point of a molecule in our DFT code, with a search for lower electronic states (30 atoms): 24 s on 16 vCPUs (AMD EPYC).", "HSE06-D3(BJ) single point of a molecule in our DFT code, with a search for lower electronic states (30 atoms): 17 s on one H100.", "ωB97M-V single point of a molecule in our DFT code, with a search for lower electronic states (30 atoms): 23 s on one H100.", "ωB97M-V single point of a molecule in our DFT code, with a search for lower electronic states (4 atoms): 61 s on 8 vCPUs (AMD EPYC)."]}